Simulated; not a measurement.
{"series": "on GaN(10-10), with one NH₂ on each top Ga and one H on each top N: HfL₄ binds at N–H and loses L as HL", "what_changes": "the ligand L", "about": "These values are gathered from the members' own records, and the series may have further members that aren't given here. A pair of members is compared in the methods that have both. The methods disagree on it if two put it in opposite orders, each by more than any stated margin, and it's otherwise too close to tell if one is within that margin. Signs are counted likewise. A percentage is null where the mean size is within the margin. Agreement between methods doesn't show that they're right.", "quantities": [{"quantity": "the barrier from the lowest earlier minimum on the surface to the saddle, in eV", "methods_and_checks": ["Plane-wave PAW DFT on slabs in the DFT code, with no zero-point terms. A learned potential proposed the structures, r²SCAN+rVV10 converged them, and any other method is a single point on those. This sort of step missed our check against measurements. Against 4 measured apparent activation energies, of silanes with silica's OH and of water with Al–CH₃, with zero-point terms added, r²SCAN+rVV10 was off by 0.27 eV on average (31% of their mean size), and too low in 2. On the same structures the error was 0.26 eV (30%) in HSE06-D3(BJ), 0.28 eV (33%) in rev-vdW-DF2, 0.48 eV (56%) in RPBE. Of 5 differences over 0.3 eV between those cases, r²SCAN+rVV10 had the right sign in 3, and was off by 0.45 eV (55%) on average. One reference was measured in supercritical CO₂, and one is our slope through two measured rates. No barrier of a metal precursor, or on a nitride, was checked. As a rough test of energies, one molecule's ligand exchanges in r²SCAN+rVV10 released this share of a whole cycle's measured heat, which includes the film's condensation: 72% for Al₂O₃. RPBE has no dispersion term, so can put a state that dispersion binds, as it does a large adsorbed molecule, far too high. The methods' agreement is therefore also counted without it."], "members": [{"member": "Cl", "note": "Its own record lists a doubt.", "r²SCAN+rVV10": 0.94, "HSE06-D3(BJ)": 0.86, "rev-vdW-DF2": 0.86, "RPBE": 0.98, "ωB97M-V": 1.05}, {"member": "NMe₂", "r²SCAN+rVV10": 0.64, "HSE06-D3(BJ)": 0.65, "rev-vdW-DF2": 0.69, "RPBE": 1.09, "ωB97M-V": 0.68}], "agreement": {"margin": 0.03, "all methods but RPBE": {"on_each_member's_sign": {"agree": 2, "disagree": 0}, "on_each_pair's_order": {"agree": 1, "disagree": 0}}, "all methods": {"on_each_member's_sign": {"agree": 2, "disagree": 0}, "on_each_pair's_order": {"agree": 0, "disagree": 1}}, "HSE06-D3(BJ) against r²SCAN+rVV10": {"on_each_member's_sign": {"agree": 2, "disagree": 0}, "on_each_pair's_order": {"agree": 1, "disagree": 0}, "mean_difference": -0.035, "mean_absolute_difference_as_percent_of_the_mean_size": 5.7, "mean_absolute_difference_in_changes_between_members_as_percent_of_their_mean_size": 30.0}, "rev-vdW-DF2 against r²SCAN+rVV10": {"on_each_member's_sign": {"agree": 2, "disagree": 0}, "on_each_pair's_order": {"agree": 1, "disagree": 0}, "mean_difference": -0.015, "mean_absolute_difference_as_percent_of_the_mean_size": 8.2, "mean_absolute_difference_in_changes_between_members_as_percent_of_their_mean_size": 43.3}, "ωB97M-V against r²SCAN+rVV10": {"on_each_member's_sign": {"agree": 2, "disagree": 0}, "on_each_pair's_order": {"agree": 1, "disagree": 0}, "mean_difference": 0.075, "mean_absolute_difference_as_percent_of_the_mean_size": 9.5, "mean_absolute_difference_in_changes_between_members_as_percent_of_their_mean_size": 23.3}, "RPBE against r²SCAN+rVV10": {"on_each_member's_sign": {"agree": 2, "disagree": 0}, "on_each_pair's_order": {"agree": 0, "disagree": 1}, "mean_difference": 0.245, "mean_absolute_difference_as_percent_of_the_mean_size": 31.0, "mean_absolute_difference_in_changes_between_members_as_percent_of_their_mean_size": 136.7}}}, {"quantity": "the largest rise on the whole way from the reactants to the products, any desorption included, in eV", "methods_and_checks": ["Plane-wave PAW DFT on slabs in the DFT code, with no zero-point terms. A learned potential proposed the structures, r²SCAN+rVV10 converged them, and any other method is a single point on those. This sort of step missed our check against measurements. Against 4 measured apparent activation energies, of silanes with silica's OH and of water with Al–CH₃, with zero-point terms added, r²SCAN+rVV10 was off by 0.27 eV on average (31% of their mean size), and too low in 2. On the same structures the error was 0.26 eV (30%) in HSE06-D3(BJ), 0.28 eV (33%) in rev-vdW-DF2, 0.48 eV (56%) in RPBE. Of 5 differences over 0.3 eV between those cases, r²SCAN+rVV10 had the right sign in 3, and was off by 0.45 eV (55%) on average. One reference was measured in supercritical CO₂, and one is our slope through two measured rates. No barrier of a metal precursor, or on a nitride, was checked. As a rough test of energies, one molecule's ligand exchanges in r²SCAN+rVV10 released this share of a whole cycle's measured heat, which includes the film's condensation: 72% for Al₂O₃. RPBE has no dispersion term, so can put a state that dispersion binds, as it does a large adsorbed molecule, far too high. The methods' agreement is therefore also counted without it."], "members": [{"member": "Cl", "note": "Its own record lists a doubt.", "r²SCAN+rVV10": 2.19, "HSE06-D3(BJ)": 2.13, "rev-vdW-DF2": 2.01, "RPBE": 1.55, "ωB97M-V": 2.23}, {"member": "NMe₂", "r²SCAN+rVV10": 0.64, "HSE06-D3(BJ)": 0.65, "rev-vdW-DF2": 0.69, "RPBE": 2.25, "ωB97M-V": 0.68}], "agreement": {"margin": 0.03, "all methods but RPBE": {"on_each_member's_sign": {"agree": 2, "disagree": 0}, "on_each_pair's_order": {"agree": 1, "disagree": 0}}, "all methods": {"on_each_member's_sign": {"agree": 2, "disagree": 0}, "on_each_pair's_order": {"agree": 0, "disagree": 1}}, "HSE06-D3(BJ) against r²SCAN+rVV10": {"on_each_member's_sign": {"agree": 2, "disagree": 0}, "on_each_pair's_order": {"agree": 1, "disagree": 0}, "mean_difference": -0.025, "mean_absolute_difference_as_percent_of_the_mean_size": 2.5, "mean_absolute_difference_in_changes_between_members_as_percent_of_their_mean_size": 4.5}, "rev-vdW-DF2 against r²SCAN+rVV10": {"on_each_member's_sign": {"agree": 2, "disagree": 0}, "on_each_pair's_order": {"agree": 1, "disagree": 0}, "mean_difference": -0.065, "mean_absolute_difference_as_percent_of_the_mean_size": 8.1, "mean_absolute_difference_in_changes_between_members_as_percent_of_their_mean_size": 14.8}, "ωB97M-V against r²SCAN+rVV10": {"on_each_member's_sign": {"agree": 2, "disagree": 0}, "on_each_pair's_order": {"agree": 1, "disagree": 0}, "mean_difference": 0.04, "mean_absolute_difference_as_percent_of_the_mean_size": 2.8, "mean_absolute_difference_in_changes_between_members_as_percent_of_their_mean_size": 0.0}, "RPBE against r²SCAN+rVV10": {"on_each_member's_sign": {"agree": 2, "disagree": 0}, "on_each_pair's_order": {"agree": 0, "disagree": 1}, "mean_difference": 0.485, "mean_absolute_difference_as_percent_of_the_mean_size": 79.5, "mean_absolute_difference_in_changes_between_members_as_percent_of_their_mean_size": 145.2}}}, {"quantity": "the saddle's energy from the gas, in eV", "methods_and_checks": ["Plane-wave PAW DFT on slabs in the DFT code, with no zero-point terms. A learned potential proposed the structures, r²SCAN+rVV10 converged them, and any other method is a single point on those. This sort of step missed our check against measurements. Against 4 measured apparent activation energies, of silanes with silica's OH and of water with Al–CH₃, with zero-point terms added, r²SCAN+rVV10 was off by 0.27 eV on average (31% of their mean size), and too low in 2. On the same structures the error was 0.26 eV (30%) in HSE06-D3(BJ), 0.28 eV (33%) in rev-vdW-DF2, 0.48 eV (56%) in RPBE. Of 5 differences over 0.3 eV between those cases, r²SCAN+rVV10 had the right sign in 3, and was off by 0.45 eV (55%) on average. One reference was measured in supercritical CO₂, and one is our slope through two measured rates. No barrier of a metal precursor, or on a nitride, was checked. As a rough test of energies, one molecule's ligand exchanges in r²SCAN+rVV10 released this share of a whole cycle's measured heat, which includes the film's condensation: 72% for Al₂O₃. RPBE has no dispersion term, so can put a state that dispersion binds, as it does a large adsorbed molecule, far too high. The methods' agreement is therefore also counted without it."], "members": [{"member": "Cl", "note": "Its own record lists a doubt.", "r²SCAN+rVV10": -1.52, "HSE06-D3(BJ)": -1.8, "rev-vdW-DF2": -1.2, "RPBE": 0.31, "ωB97M-V": -1.56}, {"member": "NMe₂", "r²SCAN+rVV10": -0.56, "HSE06-D3(BJ)": -0.58, "rev-vdW-DF2": -0.19, "RPBE": 2.25, "ωB97M-V": -0.61}], "agreement": {"margin": 0.03, "all methods but RPBE": {"on_each_member's_sign": {"agree": 2, "disagree": 0}, "on_each_pair's_order": {"agree": 1, "disagree": 0}}, "all methods": {"on_each_member's_sign": {"agree": 0, "disagree": 2}, "on_each_pair's_order": {"agree": 1, "disagree": 0}}, "HSE06-D3(BJ) against r²SCAN+rVV10": {"on_each_member's_sign": {"agree": 2, "disagree": 0}, "on_each_pair's_order": {"agree": 1, "disagree": 0}, "mean_difference": -0.15, "mean_absolute_difference_as_percent_of_the_mean_size": 14.4, "mean_absolute_difference_in_changes_between_members_as_percent_of_their_mean_size": 27.1}, "rev-vdW-DF2 against r²SCAN+rVV10": {"on_each_member's_sign": {"agree": 2, "disagree": 0}, "on_each_pair's_order": {"agree": 1, "disagree": 0}, "mean_difference": 0.345, "mean_absolute_difference_as_percent_of_the_mean_size": 33.2, "mean_absolute_difference_in_changes_between_members_as_percent_of_their_mean_size": 5.2}, "ωB97M-V against r²SCAN+rVV10": {"on_each_member's_sign": {"agree": 2, "disagree": 0}, "on_each_pair's_order": {"agree": 1, "disagree": 0}, "mean_difference": -0.045, "mean_absolute_difference_as_percent_of_the_mean_size": 4.3, "mean_absolute_difference_in_changes_between_members_as_percent_of_their_mean_size": 1.0}, "RPBE against r²SCAN+rVV10": {"on_each_member's_sign": {"agree": 0, "disagree": 2}, "on_each_pair's_order": {"agree": 1, "disagree": 0}, "mean_difference": 2.32, "mean_absolute_difference_as_percent_of_the_mean_size": 223.1, "mean_absolute_difference_in_changes_between_members_as_percent_of_their_mean_size": 102.1}}}, {"quantity": "the adsorption energy, in eV", "methods_and_checks": ["Plane-wave PAW DFT on slabs in the DFT code, with no zero-point terms. A learned potential proposed the structures, r²SCAN+rVV10 converged them, and any other method is a single point on those. This sort of step missed our check against measurements. Against 4 measured apparent activation energies, of silanes with silica's OH and of water with Al–CH₃, with zero-point terms added, r²SCAN+rVV10 was off by 0.27 eV on average (31% of their mean size), and too low in 2. On the same structures the error was 0.26 eV (30%) in HSE06-D3(BJ), 0.28 eV (33%) in rev-vdW-DF2, 0.48 eV (56%) in RPBE. Of 5 differences over 0.3 eV between those cases, r²SCAN+rVV10 had the right sign in 3, and was off by 0.45 eV (55%) on average. One reference was measured in supercritical CO₂, and one is our slope through two measured rates. No barrier of a metal precursor, or on a nitride, was checked. As a rough test of energies, one molecule's ligand exchanges in r²SCAN+rVV10 released this share of a whole cycle's measured heat, which includes the film's condensation: 72% for Al₂O₃. RPBE has no dispersion term, so can put a state that dispersion binds, as it does a large adsorbed molecule, far too high. The methods' agreement is therefore also counted without it."], "members": [{"member": "Cl", "note": "Its own record lists a doubt.", "r²SCAN+rVV10": -2.46, "HSE06-D3(BJ)": -2.66, "rev-vdW-DF2": -2.06, "RPBE": -0.67, "ωB97M-V": -2.61}, {"member": "NMe₂", "r²SCAN+rVV10": -1.21, "HSE06-D3(BJ)": -1.23, "rev-vdW-DF2": -0.89, "RPBE": 1.16, "ωB97M-V": -1.29}], "agreement": {"margin": 0.03, "all methods but RPBE": {"on_each_member's_sign": {"agree": 2, "disagree": 0}, "on_each_pair's_order": {"agree": 1, "disagree": 0}}, "all methods": {"on_each_member's_sign": {"agree": 1, "disagree": 1}, "on_each_pair's_order": {"agree": 1, "disagree": 0}}, "HSE06-D3(BJ) against r²SCAN+rVV10": {"on_each_member's_sign": {"agree": 2, "disagree": 0}, "on_each_pair's_order": {"agree": 1, "disagree": 0}, "mean_difference": -0.11, "mean_absolute_difference_as_percent_of_the_mean_size": 6.0, "mean_absolute_difference_in_changes_between_members_as_percent_of_their_mean_size": 14.4}, "rev-vdW-DF2 against r²SCAN+rVV10": {"on_each_member's_sign": {"agree": 2, "disagree": 0}, "on_each_pair's_order": {"agree": 1, "disagree": 0}, "mean_difference": 0.36, "mean_absolute_difference_as_percent_of_the_mean_size": 19.6, "mean_absolute_difference_in_changes_between_members_as_percent_of_their_mean_size": 6.4}, "ωB97M-V against r²SCAN+rVV10": {"on_each_member's_sign": {"agree": 2, "disagree": 0}, "on_each_pair's_order": {"agree": 1, "disagree": 0}, "mean_difference": -0.115, "mean_absolute_difference_as_percent_of_the_mean_size": 6.3, "mean_absolute_difference_in_changes_between_members_as_percent_of_their_mean_size": 5.6}, "RPBE against r²SCAN+rVV10": {"on_each_member's_sign": {"agree": 1, "disagree": 1}, "on_each_pair's_order": {"agree": 1, "disagree": 0}, "mean_difference": 2.08, "mean_absolute_difference_as_percent_of_the_mean_size": 113.4, "mean_absolute_difference_in_changes_between_members_as_percent_of_their_mean_size": 46.4}}}, {"quantity": "the reaction energy, in eV", "methods_and_checks": ["Plane-wave PAW DFT on slabs in the DFT code, with no zero-point terms. A learned potential proposed the structures, r²SCAN+rVV10 converged them, and any other method is a single point on those. This sort of step missed our check against measurements. Against 4 measured apparent activation energies, of silanes with silica's OH and of water with Al–CH₃, with zero-point terms added, r²SCAN+rVV10 was off by 0.27 eV on average (31% of their mean size), and too low in 2. On the same structures the error was 0.26 eV (30%) in HSE06-D3(BJ), 0.28 eV (33%) in rev-vdW-DF2, 0.48 eV (56%) in RPBE. Of 5 differences over 0.3 eV between those cases, r²SCAN+rVV10 had the right sign in 3, and was off by 0.45 eV (55%) on average. One reference was measured in supercritical CO₂, and one is our slope through two measured rates. No barrier of a metal precursor, or on a nitride, was checked. As a rough test of energies, one molecule's ligand exchanges in r²SCAN+rVV10 released this share of a whole cycle's measured heat, which includes the film's condensation: 72% for Al₂O₃. RPBE has no dispersion term, so can put a state that dispersion binds, as it does a large adsorbed molecule, far too high. The methods' agreement is therefore also counted without it."], "members": [{"member": "Cl", "note": "Its own record lists a doubt.", "r²SCAN+rVV10": -0.68, "HSE06-D3(BJ)": -0.93, "rev-vdW-DF2": -0.48, "RPBE": 0.5, "ωB97M-V": -0.8}, {"member": "NMe₂", "r²SCAN+rVV10": -0.91, "HSE06-D3(BJ)": -1.06, "rev-vdW-DF2": -0.66, "RPBE": 0.51, "ωB97M-V": -1.04}], "agreement": {"margin": 0.03, "all methods but RPBE": {"on_each_member's_sign": {"agree": 2, "disagree": 0}, "on_each_pair's_order": {"agree": 1, "disagree": 0}}, "all methods": {"on_each_member's_sign": {"agree": 0, "disagree": 2}, "on_each_pair's_order": {"agree": 0, "disagree": 0, "too_close_to_tell": 1}}, "HSE06-D3(BJ) against r²SCAN+rVV10": {"on_each_member's_sign": {"agree": 2, "disagree": 0}, "on_each_pair's_order": {"agree": 1, "disagree": 0}, "mean_difference": -0.2, "mean_absolute_difference_as_percent_of_the_mean_size": 25.2, "mean_absolute_difference_in_changes_between_members_as_percent_of_their_mean_size": 43.5}, "rev-vdW-DF2 against r²SCAN+rVV10": {"on_each_member's_sign": {"agree": 2, "disagree": 0}, "on_each_pair's_order": {"agree": 1, "disagree": 0}, "mean_difference": 0.225, "mean_absolute_difference_as_percent_of_the_mean_size": 28.3, "mean_absolute_difference_in_changes_between_members_as_percent_of_their_mean_size": 21.7}, "ωB97M-V against r²SCAN+rVV10": {"on_each_member's_sign": {"agree": 2, "disagree": 0}, "on_each_pair's_order": {"agree": 1, "disagree": 0}, "mean_difference": -0.125, "mean_absolute_difference_as_percent_of_the_mean_size": 15.7, "mean_absolute_difference_in_changes_between_members_as_percent_of_their_mean_size": 4.3}, "RPBE against r²SCAN+rVV10": {"on_each_member's_sign": {"agree": 0, "disagree": 2}, "on_each_pair's_order": {"agree": 0, "disagree": 0, "too_close_to_tell": 1}, "mean_difference": 1.3, "mean_absolute_difference_as_percent_of_the_mean_size": 163.5, "mean_absolute_difference_in_changes_between_members_as_percent_of_their_mean_size": 104.3}}}]}